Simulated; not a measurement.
{"formula": "Ba2SrSi6O12N2", "space_group": "P-3", "property": "elastic stiffness", "method": {"name": "r²SCAN, from the stresses under strains of about 1% with the atoms relaxed, at 0 K", "program": "dft", "known_error": "In our tests of r²SCAN on semiconductors and insulators without moments, the bulk modulus was typically 6% from the measured one (167 crystals), and the shear modulus 4%, mostly too high (57)."}, "notes": ["The constants are the independent ones, in Voigt's notation, with x along a and y in the plane of a and b.", "The first three moduli are a polycrystal's, as Hill's means of Reuss's and Voigt's bounds, and they give the sound speeds and the Debye temperature. The hydrostatic bulk modulus is a single crystal's, in the limit of zero pressure. The minimum conductivity is Cahill's estimate of what vibrations alone would carry in the same solid fully disordered, at high temperature, and isn't the crystal's.", "An elastically stable crystal can still have unstable vibrations.", "The remaining notes are on the crystal's structure and ground state.", "The gap in r²SCAN is typically 20 to 30% too narrow, by our tests."], "structure": {"cell": {"a": 7.452, "c": 6.468}, "sites": [["Ba", "2d", "1/3", "2/3", 0.1065], ["Sr", "1a", 0, 0, 0], ["Si", "6g", 0.172, 0.4029, 0.6171], ["O", "6g", 0.0203, 0.324, 0.412], ["O", "6g", 0.0579, 0.3436, 0.8343], ["N", "2d", "1/3", "2/3", 0.5844]], "relaxed_in": "r²SCAN", "starting_structure": "a calculated one from the Open Quantum Materials Database"}, "values": {"bulk_modulus_GPa": 81.3, "shear_modulus_GPa": 49.8, "young_modulus_GPa": 124, "poisson_ratio": 0.25, "elastically_stable": true, "elastic_constants_GPa": {"C11": 181, "C12": 63.7, "C13": 37.2, "C33": 118, "C44": 45.1, "C14": 12.9, "C15": -9.3}, "density_g_per_cm3": 4.01, "hydrostatic_bulk_modulus_GPa": 78.7, "bulk_modulus_bounds_GPa": [78.7, 83.9], "shear_modulus_bounds_GPa": [47.0, 52.5], "universal_anisotropy_index": 0.65, "bulk_over_shear_modulus": 1.63, "young_moduli_along_x_y_z_GPa": [143, 143, 107], "linear_compressibilities_along_x_y_z_per_TPa": [3.1, 3.1, 6.51], "longitudinal_sound_speed_km_per_s": 6.07, "transverse_sound_speed_km_per_s": 3.52, "mean_sound_speed_km_per_s": 3.91, "debye_temperature_K": 489, "minimum_lattice_thermal_conductivity_W_per_m_K": 1.3}, "ground_state": {"method": "r²SCAN", "program": "dft", "energy_above_hull_meV_per_atom": 0, "magnetic_order": "none"}, "run_times": {"this_property": ["r²SCAN relaxation in a fixed cell for the elastic constants, 5 runs (23 atoms, 80 k-points): from 11 s (4 steps) to 32 s (6 steps) on 16 vCPUs (AMD EPYC), summing to 2.1 min."]}}